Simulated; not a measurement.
{"formula": "BiScS3", "space_group": "P2_1/m", "property": "point defect", "of": {"defect": "S on Bi's site"}, "method": {"name": "HSE06 supercell at one k-point, with the atoms held where r²SCAN+rVV10 left them after a search in PBEsol, and corrected for its size", "program": "VASP 6.6.1, with our DFT code for the band gap and the permittivities, and pydefect 0.10.1 for the correction"}, "notes": ["Charges from +1 to −1 were calculated, in a supercell of 50 atoms whose images lie 10.0 Å apart. There, at one mean-value k-point, away from Γ, VASP relaxed twelve defect structures with PBEsol, and then, with r²SCAN+rVV10, the best at each charge that the defect held. A relaxation stops, often at its first step in the second functional, once it is predicted to gain under 4 meV more in the first or 8 meV in the second, and that gain is counted. One that runs out of steps may have up to 50 meV left. The size correction (after Kumagai and Oba) uses a static permittivity of 13 to 47 by axis.", "Only the nearest neighbours are listed, so longer bonds may be left out.", "The remaining notes are on the crystal's structure and ground state.", "Without spin–orbit coupling, the gap in r²SCAN+rVV10 of a compound of Pb, Bi or Po can be far wider than the real one, as it is in PbTe and Bi₂Te₃.", "With spin–orbit coupling a gap in r²SCAN+rVV10 is usually too narrow, so it needn't be nearer the real one than the gap without."], "structure": {"cell": {"a": 6.365, "b": 3.831, "c": 10.6, "beta": 103.85}, "sites": [["Bi", "2e", 0.1316, 0.25, 0.1599], ["Sc", "2e", 0.2622, 0.25, 0.5174], ["S", "2e", 0.5184, 0.25, 0.3557], ["S", "2e", 0.7262, 0.25, 0.9698], ["S", "2e", 0.9536, 0.25, 0.6301]], "relaxed_in": "r²SCAN+rVV10", "starting_structure": "a calculated one from the Alexandria database"}, "values": {"host_band_gap_eV": 1.81, "stable_charges": [1, -1], "transition_levels": [{"charges": "+1/-1", "above_valence_band_eV": 0.73, "below_conduction_band_eV": 1.08}]}, "ground_state": {"method": "r²SCAN+rVV10", "program": "our DFT code", "energy_above_hull_meV_per_atom": 50, "magnetic_order": "none"}, "notes_on_the_results": {"notes": ["VASP then ran HSE06 on three of the defect's structures and on the perfect cell, with the atoms held. Those are the states that were stable in r²SCAN or might become so, and the hybrid hasn't tested any other charge. The valence-band top is the perfect cell's highest level, moved by r²SCAN's step from its k-point to the true top, and the gap of 1.8 eV is HSE06's by our DFT code. These values leave out spin–orbit coupling, which narrows the ground state's gap by 0.29 eV.", "As the Fermi level rises through the gap, the defect's charge goes from +1 to −1. (+1/−1) lies 0.73 eV above the valence-band top and 1.08 eV below the conduction-band bottom. It takes more than one electron at once (negative U), and there the charge 0 lies 0.11 eV higher.", "Counting from the valence-band top, the study from r²SCAN+rVV10's energies, in the same gap, has (+1/0) at 0.65 eV; (0/−1) at 0.69 eV.", "At a charge of +1, it has 3 S at 2.07 to 2.14 Å, where Bi had 6 S at 2.64 to 3.08 Å (of which 3 S are now 3.28 to 3.55 Å away), and lies 0.6 Å off the site. At a charge of −1, it has 3 S at 2.07 to 3.08 Å, where Bi had 6 S at 2.64 to 3.08 Å (of which 3 S are now 3.54 to 3.97 Å away), and lies 1.3 Å off the site, and one S atom has moved 0.8 Å towards the defect's site."], "on_the_method": {"known_error": "This sort of defect wasn't checked systematically, but donors' levels deeper than 0.1 eV were 0.3 eV from measured ones on average, and anion vacancies' 0.5 eV."}}, "run_times": {"this_property": ["Our DFT code, r²SCAN single point, 2 runs (10 atoms): 9 s (36 k-points) and 20 s (150 k-points) on 4 vCPUs (AMD EPYC).", "Our DFT code, r²SCAN single point with band energies (10 atoms, 36 k-points, bands at 101 k-points): 8 s on 16 vCPUs (AMD EPYC).", "Our DFT code, r²SCAN single point with band energies, 2 runs (10 atoms, 36 k-points): 10 s (bands at 24 k-points) and 13 s (bands at 10 k-points) on 4 vCPUs (AMD EPYC).", "Our DFT code, HSE06 single point with band energies (10 atoms, 60 k-points, bands at 1 k-point): 2.0 min on 16 vCPUs (AMD EPYC).", "Our DFT code, r²SCAN single point with band energies (10 atoms, 80 k-points, bands at 4 k-points): 11 s on 4 vCPUs (AMD EPYC).", "Our DFT code, r²SCAN DFPT Γ-point phonons, permittivity and Born charges with their ground state (10 atoms, 60 k-points, further k-points of its own for the field's response): 32 s on 16 vCPUs (AMD EPYC).", "pydefect, finite-size charge corrections, 13 runs: 2 to 3 s each on 4 vCPUs (AMD EPYC), summing to 38 s.", "Its runs, timed or not, include those on the perfect crystal, and the semilocal search for the defect's structures."]}}